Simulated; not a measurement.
{"formula": "RbBeI3", "space_group": "C2/m", "property": "phonon spectrum", "method": {"name": "harmonic phonons by finite displacements in r²SCAN+rVV10", "program": "The DFT code for the forces and phonopy 4.13 for the interpolation, with our own scripts for the force constants and sums", "known_error": "In our tests of r²SCAN on insulators without moments, the highest optical frequency at Γ, without any longitudinal shift, was typically 1.3% from the measured one (91 crystals) and the entropy at 298 K 1.2% (62), with nine in ten within about 6 and 4%, but one soft polar mode was 30% too low."}, "notes": ["The force constants are from frozen waves at 6 distinct wavevectors, on a superlattice that is at least 11 Å across.", "The LO–TO splitting is from Born charges and ε∞ found by perturbation theory with r²SCAN.", "The optical frequencies at Γ are without the shift of the longitudinal modes.", "The sums over the modes are given whether or not the crystal survives to each temperature, and leave out anharmonicity and thermal expansion.", "An instability between the calculated wavevectors could be missed, as could a weak one to a uniform strain.", "The Debye temperature is that of a Debye spectrum with the same mean frequency, and can lie far from the usual one, which rests on the sound waves.", "The dispersion's lines are in the reciprocal axes of the conventional cell, and run from Γ up to the wave that doubles the primitive cell. A point with * is interpolated, which is least sure for the lowest branches, and can make a real mode imaginary. At ζ = 0 the longitudinal modes have their shift for that direction.", "Wavevectors q are in the reciprocal axes of the conventional cell.", "The values leave out spin–orbit coupling.", "The remaining notes are on the crystal's structure and ground state.", "The gap of a halide in r²SCAN+rVV10 is typically 25 to 35% too narrow, by our tests.", "With spin–orbit coupling a gap in r²SCAN+rVV10 is usually too narrow, so it needn't be nearer the real one than the gap without."], "caution": "Some of these results are doubtful; see the notes after them.", "structure": {"cell": {"a": 12.401, "b": 10.182, "c": 5.948, "beta": 93.21}, "sites": [["Rb", "4i", 0.1711, 0, 0.7513], ["Be", "4g", 0, 0.3445, 0], ["I", "4i", 0.3957, 0, 0.2172], ["I", "8j", 0.1179, 0.2158, 0.2403]], "relaxed_in": "r²SCAN+rVV10", "starting_structure": "a calculated one from the Alexandria database"}, "values": {"has_imaginary_modes": null, "highest_frequency_cm-1": 495, "optical_frequencies_at_gamma_cm-1": [24, 34, 37, 40, 44, 48, 54, 55, 57, 58, 64, 65, 75, 77, 78, 85, 93, 95, 97, 133, 141, 311, 398, 415, 457, 458, 466], "highest_longitudinal_frequency_at_gamma_cm-1": 495, "frequencies_at_zone_boundary_cm-1": {"q = (1, 0, 0)": [7, 18, 33, 33, 37, 40, 41, 49, 53, 54, 55, 61, 64, 68, 74, 76, 77, 77, 77, 93, 95, 101, 131, 137, 309, 403, 417, 446, 466, 482], "q = (1, 0, 1/2)": [16, 18, 32, 33, 40, 40, 42, 44, 47, 51, 55, 61, 65, 66, 73, 73, 75, 77, 78, 95, 96, 103, 130, 137, 309, 398, 410, 457, 469, 469], "q = (1/2, 1/2, 1/2)": [17, 24, 29, 29, 36, 36, 40, 48, 48, 49, 51, 58, 58, 62, 70, 71, 75, 78, 86, 96, 96, 100, 133, 139, 310, 400, 420, 455, 461, 475], "q = (1/2, 1/2, 0)": [18, 25, 25, 28, 28, 38, 43, 46, 48, 51, 52, 55, 66, 70, 70, 73, 79, 80, 81, 93, 94, 99, 133, 139, 311, 404, 425, 457, 465, 469], "q = (0, 0, 1/2)": [20, 24, 28, 28, 31, 35, 37, 41, 44, 48, 54, 55, 59, 66, 67, 76, 76, 76, 78, 97, 98, 101, 134, 141, 311, 399, 422, 453, 461, 478]}, "dispersion_cm-1": {"(ζ, 0, 0)": {"ζ = 0": [0, 0, 0, 24, 37, 38, 40, 48, 54, 55, 57, 57, 58, 65, 66, 75, 77, 79, 85, 93, 95, 97, 133, 141, 311, 398, 420, 457, 458, 485], "ζ = 1/2*": [12, 14, 26, 26, 36, 40, 40, 45, 51, 57, 58, 59, 63, 63, 69, 75, 78, 78, 82, 93, 94, 99, 132, 139, 310, 408, 411, 451, 462, 483], "ζ = 1": [7, 18, 33, 33, 37, 40, 41, 49, 53, 54, 55, 61, 64, 68, 74, 76, 77, 77, 77, 93, 95, 101, 131, 137, 309, 403, 417, 446, 466, 482]}, "(0, ζ, 0)": {"ζ = 0": [0, 0, 0, 24, 34, 37, 40, 44, 48, 54, 56, 58, 64, 65, 66, 77, 78, 79, 85, 93, 95, 97, 133, 141, 311, 415, 440, 457, 458, 466], "ζ = 1/2*": [14, 23, 25, 31, 33, 37, 38, 46, 47, 50, 54, 57, 66, 69, 70, 72, 80, 80, 83, 92, 95, 98, 132, 139, 310, 410, 426, 456, 463, 468], "ζ = 1": [7, 18, 33, 33, 37, 40, 41, 49, 53, 54, 55, 61, 64, 68, 74, 76, 77, 77, 77, 93, 95, 101, 131, 137, 309, 403, 417, 446, 466, 482]}, "(0, 0, ζ)": {"ζ = 0": [0, 0, 0, 24, 34, 37, 40, 44, 48, 54, 55, 57, 58, 65, 67, 75, 77, 85, 86, 93, 95, 97, 133, 141, 311, 398, 421, 457, 458, 482], "ζ = 1/4*": [15, 18, 24, 29, 32, 34, 35, 44, 45, 49, 55, 55, 59, 63, 70, 73, 79, 79, 84, 95, 97, 99, 134, 141, 311, 399, 421, 455, 459, 480], "ζ = 1/2": [20, 24, 28, 28, 31, 35, 37, 41, 44, 48, 54, 55, 59, 66, 67, 76, 76, 76, 78, 97, 98, 101, 134, 141, 311, 399, 422, 453, 461, 478]}}, "density_of_states": {"bin_width_cm-1": 25, "percent_of_modes": [7, 23, 23, 19, 1, 7, 0, 0, 0, 0, 0, 0, 3, 0, 0, 1, 6, 0, 9, 1]}, "mean_frequency_cm-1": 135, "mean_frequency_by_element_cm-1": {"Rb": 53, "Be": 408, "I": 72}, "debye_temperature_of_the_mean_frequency_K": 259, "widest_gap_cm-1": 168, "branch_groups": [{"branches": 22, "range_cm-1": [0, 103], "kinetic_energy_percent": {"I": 72, "Rb": 27}}, {"branches": 2, "range_cm-1": [130, 141], "kinetic_energy_percent": {"I": 100}}, {"branches": 1, "range_cm-1": [309, 311], "kinetic_energy_percent": {"Be": 97}}, {"branches": 5, "range_cm-1": [396, 495], "kinetic_energy_percent": {"Be": 96}}], "zero_point_energy_meV_per_atom": 25.1, "vibrational_free_energy_meV_per_atom": {"50 K": 22, "100 K": 12, "200 K": -22, "298 K": -68, "600 K": -249, "1000 K": -548}, "vibrational_entropy_J_per_K_mol_atoms": {"50 K": 13.6, "100 K": 25.4, "200 K": 39.6, "298 K": 48.6, "600 K": 65.4, "1000 K": 78.0}, "isochoric_heat_capacity_J_per_K_mol_atoms": {"50 K": 14.9, "100 K": 18.9, "200 K": 22.0, "298 K": 23.3, "600 K": 24.5, "1000 K": 24.8}, "isochoric_specific_heat_at_298_K_J_per_g_K": 0.245, "mean_on_site_force_constant_N_per_m": {"Rb": 16, "Be": 92, "I": 59}, "rms_displacement_along_one_axis_at_298_K_Å": null, "rms_displacement_along_one_axis_at_0_K_Å": null, "rms_displacement_by_axis_at_298_K_Å": null}, "ground_state": {"method": "r²SCAN+rVV10", "program": "dft", "energy_above_hull_meV_per_atom": 6, "magnetic_order": "none"}, "notes_on_the_results": {"notes": ["The zone's boundary is listed only where a wave doubles the cell. The softest mode there has 86% of its kinetic energy on I and 13% on Rb. I moves furthest.", "A mode at Γ or on the zone's boundary is too soft, beside the calculation's noise, to be sure of its frequency or that it's real, so the displacements are unsettled and may be far off, and the sums at 50 to 200 K are less sure than the rest."]}, "run_times": {"this_property": ["r²SCAN+rVV10 single point, 19 runs (10 atoms, 32 k-points): 13 to 31 s each on 4 vCPUs (Intel Xeon), summing to 6.6 min.", "r²SCAN+rVV10 single point, 58 runs (20 atoms, 16 k-points): 6 to 44 s each on 16 vCPUs, summing to 16 min.", "r²SCAN DFPT permittivity and Born charges with their ground state (10 atoms, 30 k-points, further k-points of its own for the field's response): 20 s on 16 vCPUs (Intel Xeon).", "phonopy, phonon spectrum and thermal properties from given force constants (10 atoms): 3 s on 4 vCPUs (AMD EPYC).", "phonopy, phonon density of states from given force constants (10 atoms): 2 s on 4 vCPUs (AMD EPYC).", "phonopy, phonon dispersion from given force constants (10 atoms): 2 s on 4 vCPUs (AMD EPYC).", "Together these used 4.7 vCPU-hours."]}}